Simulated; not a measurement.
{"formula": "Ca2Ni4ZnAs3", "space_group": "P-4m2", "property": "orbital make-up of the electronic states", "method": {"name": "r²SCAN, with Löwdin's projections of the states", "program": "our DFT code", "known_error": "In our tests on 61 crystals, our DFT code and VASP agreed within 0.05 eV on a centre and 1 point on a share nine times in ten, but another choice of orbitals often changes a share by 10 to 60% of itself, and typically moves a centre by 0.1 eV, or by 0.3 for an early metal's d and 0.7 for a metal's p."}, "notes": ["Our DFT code projects the states on free atoms' orbitals, made orthogonal by Löwdin's method, and our own script averages over energy, so counts and shares are approximate.", "A shell's centre is the mean energy of the middle 80% of its filled states, over all its element's atoms, and its marks are the means around their 10% and 90% points. Its count includes its share of the bonds, so a formally empty shell has one too.", "In our tests against measurement (in arXiv:1505.05245 and arXiv:2007.11150), r²SCAN put the d states of Zn and Cd 1.6 to 3.2 eV too high.", "Energies are from the Fermi level, and states are counted down to −12 eV, or −17 for Zn 3d, As 4s and As 4p. A shell may have gaps between its marks, so its centre is a mean and needn't be a level. Weight in a distant band can pull a mark far out, and the centre too.", "Densities of states are of both spins, and are converged to about 5%, except beside narrow peaks and in dips. Those at the Fermi level are averaged over about 0.1 eV, so beside a steep edge they take in its tail.", "The rest of the states lies in shells that aren't named, such as most elements' outer s, or in no orbital, as between the atoms. Most metals' empty p shells aren't projected on, so their neighbours' counts and shares take in part of that weight.", "The empty d shell of Ca is projected on for the shares, and not for the counts.", "The d shell of Ca is wide enough to take in part of the neighbours' states, so its weight at the Fermi level can be too high."], "structure": {"cell": {"a": 4.056, "c": 9.653}, "sites": [["Ca", "2g", 0, 0.5, 0.2467], ["Ni", "1a", 0, 0, 0], ["Ni", "1b", 0.5, 0.5, 0], ["Ni", "2g", 0, 0.5, 0.628], ["Zn", "1c", 0.5, 0.5, 0.5], ["As", "1d", 0, 0, 0.5], ["As", "2g", 0, 0.5, 0.8682]], "relaxed_in": "r²SCAN", "starting_structure": "a calculated one from the Alexandria database"}, "values": {"filled_shells": {"Ni 3d": {"electrons_per_atom": 9.0, "centre_eV": -1.98, "lower_mark_eV": -3.7, "upper_mark_eV": -0.8}, "Zn 3d": {"electrons_per_atom": 10.0, "centre_eV": -7.67, "lower_mark_eV": -7.8, "upper_mark_eV": -7.3}, "As 4s": {"electrons_per_atom": 1.7, "centre_eV": -11.96, "lower_mark_eV": -12.7, "upper_mark_eV": -8.0}, "As 4p": {"electrons_per_atom": 4.2, "centre_eV": -4.12, "lower_mark_eV": -6.1, "upper_mark_eV": -1.1}}, "states_at_the_fermi_level_per_eV_per_atom": 0.56, "mean_states_per_eV_per_atom_in_ranges_from_the_fermi_level": {"−1.5 to 0 eV": 0.78, "−0.3 to 0 eV": 0.56, "0 to 0.3 eV": 0.52, "0 to 1.5 eV": 0.37}, "shares_at_the_fermi_level_percent": {"Ni 3d": 50, "As 4p": 22, "Ca 3d": 14, "As 4s": 2, "the rest": 13}, "states_at_the_fermi_level_per_eV_per_atom_of_its_element": {"Ca 3d": 0.38, "Ni 3d": 0.7, "Zn 3d": 0.011, "As 4s": 0.029, "As 4p": 0.41}}, "ground_state": {"method": "r²SCAN", "program": "our DFT code", "energy_above_hull_meV_per_atom": 30, "magnetic_order": "none"}, "notes_on_the_results": {"notes": ["Within 1.5 eV of the Fermi level the density of states, per eV and atom and averaged over about 0.1 eV, is highest (1.84) at the lower end of that range. Within 1.5 eV of the Fermi level it is lowest (0.27) at +1.35 eV."]}, "run_times": {"this_property": ["Our DFT code, r²SCAN single point with density of states, 2 runs (10 atoms, 324 k-points, 1,792-point k-mesh for the density of states): 36 to 39 s each on 16 vCPUs (AMD EPYC).", "Of these, the runs added for the analysis of the shells (methods run: r²SCAN) used 10 vCPU-minutes.", "Of these, the runs added for the analysis of the Fermi level (methods run: r²SCAN) used 9.6 vCPU-minutes.", "A calculation may also rest on runs that weren't added for it."]}}